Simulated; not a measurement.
{"formula": "CaLa2F8", "space_group": "C2/m", "property": "refractive index and optical absorption", "method": {"name": "r²SCAN by independent particles, moved to HSE06's gap, without excitons, local fields, phonons or spin–orbit coupling", "program": "dft", "known_error": "In our tests on 54 crystals with direct gaps over 1.2 eV, it missed the refractive index measured below the gap by 3% on average, while Abbe numbers were about a quarter too high, and absorption near the edge was often only half the measured."}, "notes": ["r²SCAN misplaces the f levels of La, so the transitions from or to them are unreliable.", "The onsets rest on HSE06's gap, which is too narrow in such halides, and leave out excitons, which lower a real edge and so take back part of that error. In our tests on five, that gap lay from 1.5 eV under the measured edge of absorption to 0.3 above it.", "The remaining notes are on the crystal's structure and ground state.", "The gap of a halide in r²SCAN is typically 25 to 35% too narrow, by our tests."], "structure": {"cell": {"a": 14.123, "b": 4.007, "c": 5.624, "beta": 111.75}, "sites": [["Ca", "2a", 0, 0, 0], ["La", "4i", 0.3327, 0, 0.3287], ["F", "4i", 0.0959, 0, 0.4321], ["F", "4i", 0.1662, 0, 0.9574], ["F", "4i", 0.2879, 0, 0.6953], ["F", "4i", 0.4791, 0, 0.2151]], "relaxed_in": "r²SCAN", "starting_structure": "a calculated one from the Alexandria database"}, "values": {"refractive_index_at_long_wavelengths": 1.56, "electronic_permittivity": 2.43, "refractive_index_at_589_nm": 1.57, "refractive_index_at_589_nm_by_polarisation": {"at 42° from a": 1.55, "along b": 1.57, "at 20° from c": 1.57}, "birefringence_at_long_wavelengths": 0.022, "birefringence_at_589_nm": 0.022, "abbe_number": 110, "onset_of_direct_absorption_at_1_per_μm_eV": 9.76, "onset_above_band_gap_eV": 0.06, "onset_of_direct_absorption_at_10_per_μm_eV": 9.96, "direct_absorption_at_589_nm_per_μm": 0, "efficiency_of_an_ideal_solar_cell_0.5_μm_thick_by_direct_absorption_percent": 0.0}, "ground_state": {"method": "r²SCAN", "program": "dft", "energy_above_hull_meV_per_atom": 32, "magnetic_order": "none"}, "notes_on_the_results": {"notes": ["Every transition is moved up by 2.62 eV, which makes the least direct gap 9.70 eV, as in HSE06. That is also its band gap.", "The transition across r²SCAN's least direct gap, at Γ, is weak: its Kane energy 2|p|²/m is 0.08 eV, as a mean over polarisations. That is summed over the 2 transitions within about 0.03 eV of the lowest. The first transition at that point whose mean Kane energy is 1 eV or more lies 1.87 eV higher.", "Some polarisation reaches 1 per μm at 9.72 eV, and at 9.83 eV all of them do, a spread of 0.10 eV. The first polarisation lies nearly perpendicular to the ab plane and the last along b, 90° apart.", "Up to 17 eV, the mean ε₂, smoothed, has peaks of 1.3 at 10.4 eV and 5.2 at 13.7 eV."]}, "run_times": {"this_property": ["HSE06 single point with band energies (11 atoms, 50 k-points, bands at 5 k-points): 24 s on 16 vCPUs (AMD EPYC).", "r²SCAN single point with independent-particle optics, 2 runs (11 atoms, 135 k-points): 16 s (1 k-point for the optics, 54 empty bands) and 6.5 min (67 empty bands) on 4 vCPUs (AMD EPYC).", "Together these used 33 vCPU-minutes."]}}